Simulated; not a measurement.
{"material": "amorphous B₀.₈Hf₀.₂O₁.₆ on 4H-SiC", "family": "amorphous insulators on GaN and silicon carbide", "design": {"channel": "4H-SiC", "host": "B", "guest": "Hf", "share": 0.2, "nitrogen": 0}, "what": "one periodic stack of amorphous B₀.₈Hf₀.₂O₁.₆ and 4H-SiC(0001), with two interfaces", "formula": "Hf9B36C120H24O84Si120", "method": "Quenched from the melt with the learned potential PET-MAD, and partly relaxed in r²SCAN with the channel's inner planes held. The barriers use this stack's line-up, HSE06 edges for the channel, and dielectric-dependent PBE0 edges for the vibrating glass. The channel is two mirrored halves, whose backs are capped with hydrogen and face each other across a gap.", "check_against_measurements": {"summary": "Barriers for holes were compared with 18 photoemission values from three groups, mostly of simple oxides on GaN. A change of insulator within one group's values was 0.63 eV off, against 1.03 eV for predicting no change, but among the metal oxides alone it was hardly better than predicting no change. Barriers for electrons failed the same check (1.6 eV off, no better than no change), and oxynitrides, the interface's own dipole and the other properties are unchecked.", "properties": {"barrier for holes": {"bar": "missed, with an error in a change of 0.63 eV, where 0.5 was allowed and predicting no change gives 1.03", "least_change_taken_as_resolved": "0.65 eV"}}, "failed": {"barrier for electrons": "an error in a change of 1.63 eV, against a bar of 0.50 and 1.60 for predicting no change"}}, "known_limit": "Against 12 measured cases on GaN and SiC, ten of this method's conduction edges were within about 0.8 eV, as often high as low. MgO's was about 3 eV too low, and that of an oxide of Al and Ti 1.5 eV too high. So a change in the barrier for electrons between insulators was no better than predicting none.", "caveats": ["By our own rule, a cell is partly crystallised if its cations' strongest Bragg peak is over half a perfect crystal's. Glassy ones have 0.15 to 0.4 of it, and some lie between.", "The hybrid's gaps of these glasses can miss those of real films by about 2 eV either way. Silica's is 9.9 eV against a measured 8.9 (Afanas'ev and Stesmans, 2000), and MgO's barriers on GaN are 2.3 eV for holes and 0.1 for electrons, against a measured 1.2 and 2.8 (Supardan and colleagues, 2019)."], "quench_ps": 13.8, "partly_crystallised": false, "strongest_bragg_peak_of_the_cations": 0.206, "barriers_ev": {"electrons": 2.489, "holes": 3.411}, "r2scan_gap_at_one_k_point_ev": 2.6, "largest_force_left_ev_angstrom": 0.106, "structure_from_learned_potential": {"lattice_angstrom": [[9.228, 5.328, 0.0], [-9.228, 5.328, 0.0], [0.0, 0.0, 47.354]], "sites_fractional": [["Si", 0.9968, 0.502, 0.5789], ["Si", 0.1637, 0.8325, 0.5791], ["Si", 0.0003, 0.0001, 0.5766], ["Si", 0.1582, 0.3319, 0.5766], ["Si", 0.3289, 0.6646, 0.5772], ["Si", 0.3251, 0.1663, 0.5787], ["Si", 0.4893, 0.5037, 0.5799], ["Si", 0.6614, 0.839, 0.5786], ["Si", 0.4992, 0.9991, 0.578], ["Si", 0.6598, 0.3301, 0.5794], ["Si", 0.8289, 0.6652, 0.5825], ["Si", 0.8378, 0.172, 0.5783], ["C", 0.1642, 0.6676, 0.5652], ["C", 0.332, 0.0018, 0.5663], ["C", 0.1639, 0.1679, 0.5638], ["C", 0.3263, 0.4979, 0.5643], ["C", 0.4949, 0.8323, 0.5642], ["C", 0.4936, 0.3357, 0.5669], ["C", 0.6629, 0.6686, 0.568], ["C", 0.8324, 0.0015, 0.5656], ["C", 0.6667, 0.1663, 0.5657], ["C", 0.8277, 0.4997, 0.5667], ["C", 0.9953, 0.8296, 0.5658], ["C", 0.9967, 0.3371, 0.564], ["Si", 0.1661, 0.6668, 0.5255], ["Si", 0.333, 0.0002, 0.5259], ["Si", 0.1667, 0.167, 0.5248], ["Si", 0.3323, 0.4994, 0.525], ["Si", 0.4991, 0.8331, 0.525], ["Si", 0.4987, 0.3341, 0.5262], ["Si", 0.6665, 0.6669, 0.5267], ["Si", 0.833, 0.0002, 0.5255], ["Si", 0.6672, 0.1669, 0.5257], ["Si", 0.8323, 0.5003, 0.5264], ["Si", 0.9986, 0.8315, 0.5259], ["Si", 0.9992, 0.3343, 0.5249], ["C", 0.1667, 0.5, 0.5124], ["C", 0.3333, 0.8333, 0.5124], ["C", 0.1667, 1.0, 0.5124], ["C", 0.3333, 0.3333, 0.5124], ["C", 0.5, 0.6667, 0.5124], ["C", 0.5, 0.1667, 0.5124], ["C", 0.6667, 0.5, 0.5124], ["C", 0.8333, 0.8333, 0.5124], ["C", 0.6667, 1.0, 0.5124], ["C", 0.8333, 0.3333, 0.5124], ["C", 0.0, 0.6667, 0.5124], ["C", 0.0, 0.1667, 0.5124], ["Si", 0.1667, 0.5, 0.4724], ["Si", 0.3333, 0.8333, 0.4724], ["Si", 0.1667, 1.0, 0.4724], ["Si", 0.3333, 0.3333, 0.4724], ["Si", 0.5, 0.6667, 0.4724], ["Si", 0.5, 0.1667, 0.4724], ["Si", 0.6667, 0.5, 0.4724], ["Si", 0.8333, 0.8333, 0.4724], ["Si", 0.6667, 1.0, 0.4724], ["Si", 0.8333, 0.3333, 0.4724], ["Si", 0.0, 0.6667, 0.4724], ["Si", 0.0, 0.1667, 0.4724], ["C", 0.1667, 0.6667, 0.459], ["C", 0.3333, 0.0, 0.459], ["C", 0.1667, 0.1667, 0.459], ["C", 0.3333, 0.5, 0.459], ["C", 0.5, 0.8333, 0.459], ["C", 0.5, 0.3333, 0.459], ["C", 0.6667, 0.6667, 0.459], ["C", 0.8333, 0.0, 0.459], ["C", 0.6667, 0.1667, 0.459], ["C", 0.8333, 0.5, 0.459], ["C", 0.0, 0.8333, 0.459], ["C", 0.0, 0.3333, 0.459], ["Si", 0.1667, 0.6667, 0.4192], ["Si", 0.3333, 0.0, 0.4192], ["Si", 0.1667, 0.1667, 0.4192], ["Si", 0.3333, 0.5, 0.4192], ["Si", 0.5, 0.8333, 0.4192], ["Si", 0.5, 0.3333, 0.4192], ["Si", 0.6667, 0.6667, 0.4192], ["Si", 0.8333, 0.0, 0.4192], ["Si", 0.6667, 0.1667, 0.4192], ["Si", 0.8333, 0.5, 0.4192], ["Si", 0.0, 0.8333, 0.4192], ["Si", 0.0, 0.3333, 0.4192], ["C", 1.0, 0.5, 0.406], ["C", 0.1667, 0.8333, 0.406], ["C", 0.0, 0.0, 0.406], ["C", 0.1667, 0.3333, 0.406], ["C", 0.3333, 0.6667, 0.406], ["C", 0.3333, 0.1667, 0.406], ["C", 0.5, 0.5, 0.406], ["C", 0.6667, 0.8333, 0.406], ["C", 0.5, 1.0, 0.406], ["C", 0.6667, 0.3333, 0.406], ["C", 0.8333, 0.6667, 0.406], ["C", 0.8333, 0.1667, 0.406], ["Si", 1.0, 0.5, 0.366], ["Si", 0.1667, 0.8333, 0.366], ["Si", 0.0, 0.0, 0.366], ["Si", 0.1667, 0.3333, 0.366], ["Si", 0.3333, 0.6667, 0.366], ["Si", 0.3333, 0.1667, 0.366], ["Si", 0.5, 0.5, 0.366], ["Si", 0.6667, 0.8333, 0.366], ["Si", 0.5, 1.0, 0.366], ["Si", 0.6667, 0.3333, 0.366], ["Si", 0.8333, 0.6667, 0.366], ["Si", 0.8333, 0.1667, 0.366], ["C", 0.1667, 0.6667, 0.3527], ["C", 0.3333, 0.0, 0.3527], ["C", 0.1667, 0.1667, 0.3527], ["C", 0.3333, 0.5, 0.3527], ["C", 0.5, 0.8333, 0.3527], ["C", 0.5, 0.3333, 0.3527], ["C", 0.6667, 0.6667, 0.3527], ["C", 0.8333, 0.0, 0.3527], ["C", 0.6667, 0.1667, 0.3527], ["C", 0.8333, 0.5, 0.3527], ["C", 0.0, 0.8333, 0.3527], ["C", 0.0, 0.3333, 0.3527], ["H", 0.1667, 0.6667, 0.3301], ["H", 0.3333, 0.0, 0.3301], ["H", 0.1667, 0.1667, 0.3301], ["H", 0.3333, 0.5, 0.3301], ["H", 0.5, 0.8333, 0.3301], ["H", 0.5, 0.3333, 0.3301], ["H", 0.6667, 0.6667, 0.3301], ["H", 0.8333, 0.0, 0.3301], ["H", 0.6667, 0.1667, 0.3301], ["H", 0.8333, 0.5, 0.3301], ["H", 0.0, 0.8333, 0.3301], ["H", 0.0, 0.3333, 0.3301], ["Si", 0.0007, 0.5011, 0.9984], ["Si", 0.1562, 0.8299, 0.9994], ["Si", 0.9985, 0.0045, 0.0015], ["Si", 0.1741, 0.3385, 0.0005], ["Si", 0.3318, 0.6684, 0.0002], ["Si", 0.3321, 0.1661, 0.0007], ["Si", 0.4966, 0.4981, 0.0017], ["Si", 0.6624, 0.834, 0.9993], ["Si", 0.499, 0.0002, 0.9994], ["Si", 0.6672, 0.3347, 0.0003], ["Si", 0.8342, 0.6702, 0.0009], ["Si", 0.838, 0.1658, 0.0003], ["C", 0.1641, 0.6677, 0.0129], ["C", 0.3289, 0.9966, 0.0124], ["C", 0.1676, 0.1691, 0.0136], ["C", 0.3341, 0.504, 0.0146], ["C", 0.4983, 0.8343, 0.013], ["C", 0.4995, 0.3324, 0.0141], ["C", 0.6649, 0.6673, 0.0124], ["C", 0.8299, 0.9978, 0.0141], ["C", 0.6692, 0.1673, 0.0126], ["C", 0.8344, 0.5015, 0.0126], ["C", 0.9982, 0.8373, 0.0142], ["C", 0.0034, 0.3356, 0.0122], ["Si", 0.1661, 0.6669, 0.0529], ["Si", 0.3322, 0.9989, 0.0528], ["Si", 0.167, 0.1672, 0.0534], ["Si", 0.3332, 0.5007, 0.0538], ["Si", 0.4998, 0.8337, 0.053], ["Si", 0.4999, 0.3329, 0.0535], ["Si", 0.6664, 0.6671, 0.053], ["Si", 0.8321, 0.9992, 0.0535], ["Si", 0.6672, 0.1666, 0.0528], ["Si", 0.8338, 0.5001, 0.0529], ["Si", 0.0001, 0.8342, 0.0536], ["Si", 0.0007, 0.3341, 0.0527], ["C", 0.1667, 0.5, 0.0663], ["C", 0.3333, 0.8333, 0.0663], ["C", 0.1667, 1.0, 0.0663], ["C", 0.3333, 0.3333, 0.0663], ["C", 0.5, 0.6667, 0.0663], ["C", 0.5, 0.1667, 0.0663], ["C", 0.6667, 0.5, 0.0663], ["C", 0.8333, 0.8333, 0.0663], ["C", 0.6667, 1.0, 0.0663], ["C", 0.8333, 0.3333, 0.0663], ["C", 0.0, 0.6667, 0.0663], ["C", 0.0, 0.1667, 0.0663], ["Si", 0.1667, 0.5, 0.1063], ["Si", 0.3333, 0.8333, 0.1063], ["Si", 0.1667, 1.0, 0.1063], ["Si", 0.3333, 0.3333, 0.1063], ["Si", 0.5, 0.6667, 0.1063], ["Si", 0.5, 0.1667, 0.1063], ["Si", 0.6667, 0.5, 0.1063], ["Si", 0.8333, 0.8333, 0.1063], ["Si", 0.6667, 1.0, 0.1063], ["Si", 0.8333, 0.3333, 0.1063], ["Si", 0.0, 0.6667, 0.1063], ["Si", 0.0, 0.1667, 0.1063], ["C", 0.1667, 0.6667, 0.1197], ["C", 0.3333, 0.0, 0.1197], ["C", 0.1667, 0.1667, 0.1197], ["C", 0.3333, 0.5, 0.1197], ["C", 0.5, 0.8333, 0.1197], ["C", 0.5, 0.3333, 0.1197], ["C", 0.6667, 0.6667, 0.1197], ["C", 0.8333, 0.0, 0.1197], ["C", 0.6667, 0.1667, 0.1197], ["C", 0.8333, 0.5, 0.1197], ["C", 0.0, 0.8333, 0.1197], ["C", 0.0, 0.3333, 0.1197], ["Si", 0.1667, 0.6667, 0.1595], ["Si", 0.3333, 0.0, 0.1595], ["Si", 0.1667, 0.1667, 0.1595], ["Si", 0.3333, 0.5, 0.1595], ["Si", 0.5, 0.8333, 0.1595], ["Si", 0.5, 0.3333, 0.1595], ["Si", 0.6667, 0.6667, 0.1595], ["Si", 0.8333, 0.0, 0.1595], ["Si", 0.6667, 0.1667, 0.1595], ["Si", 0.8333, 0.5, 0.1595], ["Si", 0.0, 0.8333, 0.1595], ["Si", 0.0, 0.3333, 0.1595], ["C", 1.0, 0.5, 0.1727], ["C", 0.1667, 0.8333, 0.1727], ["C", 0.0, 0.0, 0.1727], ["C", 0.1667, 0.3333, 0.1727], ["C", 0.3333, 0.6667, 0.1727], ["C", 0.3333, 0.1667, 0.1727], ["C", 0.5, 0.5, 0.1727], ["C", 0.6667, 0.8333, 0.1727], ["C", 0.5, 1.0, 0.1727], ["C", 0.6667, 0.3333, 0.1727], ["C", 0.8333, 0.6667, 0.1727], ["C", 0.8333, 0.1667, 0.1727], ["Si", 1.0, 0.5, 0.2127], ["Si", 0.1667, 0.8333, 0.2127], ["Si", 0.0, 0.0, 0.2127], ["Si", 0.1667, 0.3333, 0.2127], ["Si", 0.3333, 0.6667, 0.2127], ["Si", 0.3333, 0.1667, 0.2127], ["Si", 0.5, 0.5, 0.2127], ["Si", 0.6667, 0.8333, 0.2127], ["Si", 0.5, 1.0, 0.2127], ["Si", 0.6667, 0.3333, 0.2127], ["Si", 0.8333, 0.6667, 0.2127], ["Si", 0.8333, 0.1667, 0.2127], ["C", 0.1667, 0.6667, 0.226], ["C", 0.3333, 0.0, 0.226], ["C", 0.1667, 0.1667, 0.226], ["C", 0.3333, 0.5, 0.226], ["C", 0.5, 0.8333, 0.226], ["C", 0.5, 0.3333, 0.226], ["C", 0.6667, 0.6667, 0.226], ["C", 0.8333, 0.0, 0.226], ["C", 0.6667, 0.1667, 0.226], ["C", 0.8333, 0.5, 0.226], ["C", 0.0, 0.8333, 0.226], ["C", 0.0, 0.3333, 0.226], ["H", 0.1667, 0.6667, 0.2486], ["H", 0.3333, 0.0, 0.2486], ["H", 0.1667, 0.1667, 0.2486], ["H", 0.3333, 0.5, 0.2486], ["H", 0.5, 0.8333, 0.2486], ["H", 0.5, 0.3333, 0.2486], ["H", 0.6667, 0.6667, 0.2486], ["H", 0.8333, 0.0, 0.2486], ["H", 0.6667, 0.1667, 0.2486], ["H", 0.8333, 0.5, 0.2486], ["H", 0.0, 0.8333, 0.2486], ["H", 0.0, 0.3333, 0.2486], ["O", 0.21, 0.4813, 0.9104], ["O", 0.8629, 0.117, 0.6908], ["B", 0.0592, 0.1917, 0.7586], ["O", 0.1248, 0.4405, 0.8084], ["B", 0.9777, 0.7579, 0.9515], ["B", 0.9556, 0.8929, 0.8161], ["O", 0.8182, 0.1848, 0.8862], ["O", 0.1548, 0.9855, 0.6976], ["O", 0.3417, 0.0297, 0.8346], ["O", 0.8713, 0.1879, 0.6128], ["B", 0.2793, 0.1195, 0.6908], ["B", 0.6357, 0.8745, 0.6733], ["O", 0.0192, 0.2532, 0.6542], ["B", 0.309, 0.4438, 0.9036], ["Hf", 0.3334, 0.4131, 0.7224], ["O", 0.0113, 0.5067, 0.9639], ["B", 0.0836, 0.9387, 0.6726], ["Hf", 0.1771, 0.604, 0.9366], ["O", 0.3907, 0.1201, 0.677], ["B", 0.3439, 0.4018, 0.9539], ["Hf", 0.6335, 0.3172, 0.8255], ["Hf", 0.7447, 0.642, 0.6614], ["B", 0.3355, 0.9469, 0.858], ["O", 0.5711, 0.4491, 0.6583], ["O", 0.4736, 0.4798, 0.9674], ["Hf", 0.5526, 0.4379, 0.8921], ["O", 0.1981, 0.6738, 0.7893], ["O", 0.6477, 0.8638, 0.6124], ["O", 0.9595, 0.3987, 0.7714], ["B", 0.9378, 0.2448, 0.6771], ["B", 0.3777, 0.5697, 0.6269], ["O", 0.3384, 0.1709, 0.966], ["O", 0.2047, 0.8614, 0.8702], ["Hf", 0.4981, 0.1743, 0.9448], ["O", 0.9844, 0.7994, 0.6653], ["O", 0.9689, 0.7703, 0.9232], ["O", 0.3339, 0.6521, 0.6119], ["B", 0.1473, 0.5792, 0.8115], ["O", 0.5773, 0.8951, 0.9203], ["O", 0.3846, 0.203, 0.7533], ["O", 0.0632, 0.6142, 0.8854], ["B", 0.6762, 0.9007, 0.9385], ["O", 0.0039, 0.5116, 0.6131], ["B", 0.5784, 0.9257, 0.6265], ["O", 0.3589, 0.386, 0.9253], ["O", 0.8997, 0.8077, 0.7441], ["O", 0.1625, 0.3105, 0.7445], ["O", 0.0159, 0.2164, 0.7843], ["O", 0.2003, 0.674, 0.7376], ["O", 0.6395, 0.9175, 0.7014], ["O", 0.7041, 0.2409, 0.7718], ["O", 0.8819, 0.7945, 0.8797], ["O", 0.7942, 0.553, 0.744], ["O", 0.2942, 0.1497, 0.6138], ["B", 0.7433, 0.0537, 0.7081], ["B", 0.2237, 0.0073, 0.8184], ["B", 0.6799, 0.1953, 0.744], ["O", 0.5106, 0.9896, 0.6126], ["Hf", 0.5358, 0.2595, 0.6502], ["O", 0.6565, 0.328, 0.9658], ["B", 0.1416, 0.6787, 0.7635], ["O", 0.7369, 0.1198, 0.7326], ["B", 0.3708, 0.1826, 0.7825], ["O", 0.4573, 0.9513, 0.8672], ["O", 0.4583, 0.5162, 0.614], ["O", 0.597, 0.2373, 0.7289], ["O", 0.3846, 0.4629, 0.8798], ["O", 0.382, 0.6007, 0.7446], ["B", 0.9105, 0.6891, 0.75], ["O", 0.8657, 0.5264, 0.6658], ["O", 0.6269, 0.4365, 0.8549], ["B", 0.0393, 0.5424, 0.8599], ["O", 0.0066, 0.0584, 0.7472], ["O", 0.3467, 0.5498, 0.6553], ["O", 0.9296, 0.4036, 0.8574], ["O", 0.8598, 0.1503, 0.9661], ["B", 0.9517, 0.9286, 0.7606], ["O", 0.4989, 0.0115, 0.9651], ["B", 0.689, 0.5409, 0.7257], ["O", 0.275, 0.5571, 0.7014], ["B", 0.2906, 0.6253, 0.7299], ["O", 0.634, 0.3049, 0.6126], ["O", 0.8067, 0.4386, 0.8028], ["O", 0.5419, 0.4273, 0.7329], ["Hf", 0.048, 0.6672, 0.6415], ["O", 0.2475, 0.0647, 0.7916], ["O", 0.9384, 0.9153, 0.7888], ["B", 0.1726, 0.7592, 0.8902], ["O", 0.6991, 0.854, 0.8682], ["O", 0.7027, 0.198, 0.846], ["O", 0.6495, 0.8362, 0.9649], ["O", 0.9906, 0.0181, 0.9667], ["O", 0.7086, 0.6187, 0.7033], ["O", 0.5746, 0.9296, 0.655], ["B", 0.806, 0.8264, 0.8605], ["O", 0.2091, 0.3514, 0.9658], ["B", 0.8255, 0.3657, 0.7814], ["B", 0.2682, 0.5906, 0.6723], ["O", 0.114, 0.8093, 0.9647], ["O", 0.0264, 0.0147, 0.6106], ["O", 0.1587, 0.8256, 0.6133], ["O", 0.7178, 0.6059, 0.9101], ["Hf", 0.642, 0.9869, 0.8824], ["O", 0.0279, 0.7026, 0.7637], ["O", 0.9419, 0.371, 0.6851], ["O", 0.2412, 0.784, 0.9152], ["O", 0.5226, 0.2496, 0.9064], ["B", 0.822, 0.2658, 0.8639], ["O", 0.4737, 0.2777, 0.7998], ["O", 0.2902, 0.2485, 0.6987], ["O", 0.6814, 0.7855, 0.6644], ["O", 0.1257, 0.6195, 0.8375], ["O", 0.8346, 0.8343, 0.8323], ["O", 0.7009, 0.2716, 0.6705], ["B", 0.8978, 0.0553, 0.954], ["O", 0.8515, 0.6878, 0.9666], ["O", 0.3246, 0.6631, 0.9658], ["O", 0.8317, 0.6624, 0.6172], ["O", 0.8224, 0.9813, 0.9305], ["O", 0.0866, 0.9297, 0.8281], ["O", 0.196, 0.6569, 0.6645], ["B", 0.8508, 0.7226, 0.9049], ["B", 0.1533, 0.0687, 0.6253], ["B", 0.0373, 0.3531, 0.7879], ["O", 0.1361, 0.3201, 0.6111], ["B", 0.5111, 0.2859, 0.7393], ["O", 0.1398, 0.0514, 0.6532], ["B", 0.0061, 0.2543, 0.6258], ["B", 0.8326, 0.3894, 0.6739]]}, "structure_after_r2scan": {"lattice_angstrom": [[9.228, 5.328, 0.0], [-9.228, 5.328, 0.0], [0.0, 0.0, 47.354]], "sites_fractional": [["Si", 0.0014, 0.5019, 0.5791], ["Si", 0.1687, 0.8313, 0.5791], ["Si", 0.0038, 0.9985, 0.577], ["Si", 0.1588, 0.3282, 0.5774], ["Si", 0.332, 0.6621, 0.5778], ["Si", 0.3292, 0.1654, 0.578], ["Si", 0.4938, 0.5015, 0.5792], ["Si", 0.6646, 0.836, 0.578], ["Si", 0.5027, 0.9974, 0.5785], ["Si", 0.6639, 0.3298, 0.5793], ["Si", 0.8319, 0.6654, 0.5817], ["Si", 0.838, 0.1694, 0.5776], ["C", 0.1681, 0.6664, 0.5652], ["C", 0.3358, 0.0006, 0.5663], ["C", 0.1659, 0.1666, 0.5639], ["C", 0.3276, 0.4949, 0.5648], ["C", 0.497, 0.8301, 0.5645], ["C", 0.4976, 0.3345, 0.5667], ["C", 0.6653, 0.667, 0.5671], ["C", 0.8353, 0.9997, 0.5655], ["C", 0.668, 0.1651, 0.5656], ["C", 0.8316, 0.4991, 0.5669], ["C", 0.9995, 0.8294, 0.5659], ["C", 0.9989, 0.3358, 0.5643], ["Si", 0.1669, 0.6666, 0.5256], ["Si", 0.3339, 0.9998, 0.5259], ["Si", 0.1667, 0.167, 0.5249], ["Si", 0.3319, 0.4987, 0.5253], ["Si", 0.4989, 0.8325, 0.5252], ["Si", 0.4994, 0.3339, 0.5261], ["Si", 0.6667, 0.6666, 0.5263], ["Si", 0.8337, 0.9997, 0.5255], ["Si", 0.6672, 0.1665, 0.5257], ["Si", 0.8331, 0.5001, 0.5264], ["Si", 0.9995, 0.8317, 0.526], ["Si", 0.9997, 0.3342, 0.5251], ["C", 0.1667, 0.5, 0.5124], ["C", 0.3333, 0.8333, 0.5124], ["C", 0.1667, 1.0, 0.5124], ["C", 0.3333, 0.3333, 0.5124], ["C", 0.5, 0.6667, 0.5124], ["C", 0.5, 0.1667, 0.5124], ["C", 0.6667, 0.5, 0.5124], ["C", 0.8333, 0.8333, 0.5124], ["C", 0.6667, 1.0, 0.5124], ["C", 0.8333, 0.3333, 0.5124], ["C", 0.0, 0.6667, 0.5124], ["C", 0.0, 0.1667, 0.5124], ["Si", 0.1667, 0.5, 0.4724], ["Si", 0.3333, 0.8333, 0.4724], ["Si", 0.1667, 1.0, 0.4724], ["Si", 0.3333, 0.3333, 0.4724], ["Si", 0.5, 0.6667, 0.4724], ["Si", 0.5, 0.1667, 0.4724], ["Si", 0.6667, 0.5, 0.4724], ["Si", 0.8333, 0.8333, 0.4724], ["Si", 0.6667, 1.0, 0.4724], ["Si", 0.8333, 0.3333, 0.4724], ["Si", 0.0, 0.6667, 0.4724], ["Si", 0.0, 0.1667, 0.4724], ["C", 0.1667, 0.6667, 0.459], ["C", 0.3333, 0.0, 0.459], ["C", 0.1667, 0.1667, 0.459], ["C", 0.3333, 0.5, 0.459], ["C", 0.5, 0.8333, 0.459], ["C", 0.5, 0.3333, 0.459], ["C", 0.6667, 0.6667, 0.459], ["C", 0.8333, 0.0, 0.459], ["C", 0.6667, 0.1667, 0.459], ["C", 0.8333, 0.5, 0.459], ["C", 0.0, 0.8333, 0.459], ["C", 0.0, 0.3333, 0.459], ["Si", 0.1667, 0.6667, 0.4192], ["Si", 0.3333, 0.0, 0.4192], ["Si", 0.1667, 0.1667, 0.4192], ["Si", 0.3333, 0.5, 0.4192], ["Si", 0.5, 0.8333, 0.4192], ["Si", 0.5, 0.3333, 0.4192], ["Si", 0.6667, 0.6667, 0.4192], ["Si", 0.8333, 0.0, 0.4192], ["Si", 0.6667, 0.1667, 0.4192], ["Si", 0.8333, 0.5, 0.4192], ["Si", 0.0, 0.8333, 0.4192], ["Si", 0.0, 0.3333, 0.4192], ["C", 1.0, 0.5, 0.406], ["C", 0.1667, 0.8333, 0.406], ["C", 0.0, 0.0, 0.406], ["C", 0.1667, 0.3333, 0.406], ["C", 0.3333, 0.6667, 0.406], ["C", 0.3333, 0.1667, 0.406], ["C", 0.5, 0.5, 0.406], ["C", 0.6667, 0.8333, 0.406], ["C", 0.5, 1.0, 0.406], ["C", 0.6667, 0.3333, 0.406], ["C", 0.8333, 0.6667, 0.406], ["C", 0.8333, 0.1667, 0.406], ["Si", 1.0, 0.5, 0.366], ["Si", 0.1667, 0.8333, 0.366], ["Si", 0.0, 0.0, 0.366], ["Si", 0.1667, 0.3333, 0.366], ["Si", 0.3333, 0.6667, 0.366], ["Si", 0.3333, 0.1667, 0.366], ["Si", 0.5, 0.5, 0.366], ["Si", 0.6667, 0.8333, 0.366], ["Si", 0.5, 1.0, 0.366], ["Si", 0.6667, 0.3333, 0.366], ["Si", 0.8333, 0.6667, 0.366], ["Si", 0.8333, 0.1667, 0.366], ["C", 0.1667, 0.6667, 0.3527], ["C", 0.3333, 0.0, 0.3527], ["C", 0.1667, 0.1667, 0.3527], ["C", 0.3333, 0.5, 0.3527], ["C", 0.5, 0.8333, 0.3527], ["C", 0.5, 0.3333, 0.3527], ["C", 0.6667, 0.6667, 0.3527], ["C", 0.8333, 0.0, 0.3527], ["C", 0.6667, 0.1667, 0.3527], ["C", 0.8333, 0.5, 0.3527], ["C", 0.0, 0.8333, 0.3527], ["C", 0.0, 0.3333, 0.3527], ["H", 0.1667, 0.6667, 0.3301], ["H", 0.3333, 0.0, 0.3301], ["H", 0.1667, 0.1667, 0.3301], ["H", 0.3333, 0.5, 0.3301], ["H", 0.5, 0.8333, 0.3301], ["H", 0.5, 0.3333, 0.3301], ["H", 0.6667, 0.6667, 0.3301], ["H", 0.8333, 0.0, 0.3301], ["H", 0.6667, 0.1667, 0.3301], ["H", 0.8333, 0.5, 0.3301], ["H", 0.0, 0.8333, 0.3301], ["H", 0.0, 0.3333, 0.3301], ["Si", 0.0035, 0.5021, 0.9977], ["Si", 0.1587, 0.8296, 0.0002], ["Si", 0.9993, 0.0041, 0.0015], ["Si", 0.1745, 0.338, 0.0001], ["Si", 0.3336, 0.6697, 0.0006], ["Si", 0.3324, 0.1655, 0.0006], ["Si", 0.497, 0.4979, 0.0015], ["Si", 0.6637, 0.8326, 0.9999], ["Si", 0.5006, 0.9997, 0.9996], ["Si", 0.6662, 0.3329, 0.9998], ["Si", 0.8348, 0.6696, 0.0008], ["Si", 0.838, 0.1652, 0.0002], ["C", 0.1654, 0.6673, 0.0133], ["C", 0.3304, 0.9968, 0.0124], ["C", 0.168, 0.1687, 0.0135], ["C", 0.3345, 0.5039, 0.0144], ["C", 0.5002, 0.8346, 0.0133], ["C", 0.4999, 0.3323, 0.0139], ["C", 0.6658, 0.6661, 0.0125], ["C", 0.8308, 0.9977, 0.0142], ["C", 0.67, 0.1673, 0.0125], ["C", 0.8349, 0.5005, 0.0119], ["C", 0.9991, 0.8369, 0.0141], ["C", 0.0037, 0.3354, 0.0117], ["Si", 0.1662, 0.6666, 0.053], ["Si", 0.3324, 0.9988, 0.0528], ["Si", 0.1671, 0.1671, 0.0533], ["Si", 0.3332, 0.5007, 0.0536], ["Si", 0.5001, 0.8338, 0.0531], ["Si", 0.5, 0.3329, 0.0534], ["Si", 0.6664, 0.6666, 0.053], ["Si", 0.8322, 0.9991, 0.0535], ["Si", 0.6675, 0.1666, 0.0528], ["Si", 0.8338, 0.4997, 0.0526], ["Si", 0.0001, 0.8342, 0.0536], ["Si", 0.0009, 0.3342, 0.0525], ["C", 0.1667, 0.5, 0.0663], ["C", 0.3333, 0.8333, 0.0663], ["C", 0.1667, 1.0, 0.0663], ["C", 0.3333, 0.3333, 0.0663], ["C", 0.5, 0.6667, 0.0663], ["C", 0.5, 0.1667, 0.0663], ["C", 0.6667, 0.5, 0.0663], ["C", 0.8333, 0.8333, 0.0663], ["C", 0.6667, 1.0, 0.0663], ["C", 0.8333, 0.3333, 0.0663], ["C", 0.0, 0.6667, 0.0663], ["C", 0.0, 0.1667, 0.0663], ["Si", 0.1667, 0.5, 0.1063], ["Si", 0.3333, 0.8333, 0.1063], ["Si", 0.1667, 1.0, 0.1063], ["Si", 0.3333, 0.3333, 0.1063], ["Si", 0.5, 0.6667, 0.1063], ["Si", 0.5, 0.1667, 0.1063], ["Si", 0.6667, 0.5, 0.1063], ["Si", 0.8333, 0.8333, 0.1063], ["Si", 0.6667, 1.0, 0.1063], ["Si", 0.8333, 0.3333, 0.1063], ["Si", 0.0, 0.6667, 0.1063], ["Si", 0.0, 0.1667, 0.1063], ["C", 0.1667, 0.6667, 0.1197], ["C", 0.3333, 0.0, 0.1197], ["C", 0.1667, 0.1667, 0.1197], ["C", 0.3333, 0.5, 0.1197], ["C", 0.5, 0.8333, 0.1197], ["C", 0.5, 0.3333, 0.1197], ["C", 0.6667, 0.6667, 0.1197], ["C", 0.8333, 0.0, 0.1197], ["C", 0.6667, 0.1667, 0.1197], ["C", 0.8333, 0.5, 0.1197], ["C", 0.0, 0.8333, 0.1197], ["C", 0.0, 0.3333, 0.1197], ["Si", 0.1667, 0.6667, 0.1595], ["Si", 0.3333, 0.0, 0.1595], ["Si", 0.1667, 0.1667, 0.1595], ["Si", 0.3333, 0.5, 0.1595], ["Si", 0.5, 0.8333, 0.1595], ["Si", 0.5, 0.3333, 0.1595], ["Si", 0.6667, 0.6667, 0.1595], ["Si", 0.8333, 0.0, 0.1595], ["Si", 0.6667, 0.1667, 0.1595], ["Si", 0.8333, 0.5, 0.1595], ["Si", 0.0, 0.8333, 0.1595], ["Si", 0.0, 0.3333, 0.1595], ["C", 1.0, 0.5, 0.1727], ["C", 0.1667, 0.8333, 0.1727], ["C", 0.0, 0.0, 0.1727], ["C", 0.1667, 0.3333, 0.1727], ["C", 0.3333, 0.6667, 0.1727], ["C", 0.3333, 0.1667, 0.1727], ["C", 0.5, 0.5, 0.1727], ["C", 0.6667, 0.8333, 0.1727], ["C", 0.5, 1.0, 0.1727], ["C", 0.6667, 0.3333, 0.1727], ["C", 0.8333, 0.6667, 0.1727], ["C", 0.8333, 0.1667, 0.1727], ["Si", 1.0, 0.5, 0.2127], ["Si", 0.1667, 0.8333, 0.2127], ["Si", 0.0, 0.0, 0.2127], ["Si", 0.1667, 0.3333, 0.2127], ["Si", 0.3333, 0.6667, 0.2127], ["Si", 0.3333, 0.1667, 0.2127], ["Si", 0.5, 0.5, 0.2127], ["Si", 0.6667, 0.8333, 0.2127], ["Si", 0.5, 1.0, 0.2127], ["Si", 0.6667, 0.3333, 0.2127], ["Si", 0.8333, 0.6667, 0.2127], ["Si", 0.8333, 0.1667, 0.2127], ["C", 0.1667, 0.6667, 0.226], ["C", 0.3333, 0.0, 0.226], ["C", 0.1667, 0.1667, 0.226], ["C", 0.3333, 0.5, 0.226], ["C", 0.5, 0.8333, 0.226], ["C", 0.5, 0.3333, 0.226], ["C", 0.6667, 0.6667, 0.226], ["C", 0.8333, 0.0, 0.226], ["C", 0.6667, 0.1667, 0.226], ["C", 0.8333, 0.5, 0.226], ["C", 0.0, 0.8333, 0.226], ["C", 0.0, 0.3333, 0.226], ["H", 0.1667, 0.6667, 0.2486], ["H", 0.3333, 0.0, 0.2486], ["H", 0.1667, 0.1667, 0.2486], ["H", 0.3333, 0.5, 0.2486], ["H", 0.5, 0.8333, 0.2486], ["H", 0.5, 0.3333, 0.2486], ["H", 0.6667, 0.6667, 0.2486], ["H", 0.8333, 0.0, 0.2486], ["H", 0.6667, 0.1667, 0.2486], ["H", 0.8333, 0.5, 0.2486], ["H", 0.0, 0.8333, 0.2486], ["H", 0.0, 0.3333, 0.2486], ["O", 0.244, 0.5234, 0.9119], ["O", 0.929, 0.1772, 0.702], ["B", 0.1288, 0.1746, 0.766], ["O", 0.1445, 0.3989, 0.8199], ["B", 0.9819, 0.7549, 0.9521], ["B", 0.0385, 0.9332, 0.8187], ["O", 0.8588, 0.2117, 0.898], ["O", 0.1903, 0.9903, 0.6967], ["O", 0.4244, 0.0733, 0.8356], ["O", 0.8655, 0.1784, 0.6122], ["B", 0.3071, 0.1292, 0.6904], ["B", 0.6875, 0.8987, 0.6716], ["O", 0.9907, 0.1856, 0.6532], ["B", 0.3309, 0.4711, 0.9046], ["Hf", 0.3857, 0.3956, 0.7275], ["O", 0.0226, 0.5156, 0.9633], ["B", 0.1199, 0.9419, 0.6717], ["Hf", 0.1904, 0.637, 0.9368], ["O", 0.4272, 0.1407, 0.6782], ["B", 0.3444, 0.4035, 0.9535], ["Hf", 0.6517, 0.2919, 0.8303], ["Hf", 0.7897, 0.6605, 0.6592], ["B", 0.4007, 0.9719, 0.8584], ["O", 0.613, 0.4668, 0.6604], ["O", 0.474, 0.4812, 0.9671], ["Hf", 0.5601, 0.4389, 0.8919], ["O", 0.2353, 0.6152, 0.7934], ["O", 0.6526, 0.856, 0.6121], ["O", 0.9816, 0.3262, 0.7813], ["B", 0.9714, 0.2459, 0.6766], ["B", 0.3904, 0.5666, 0.6272], ["O", 0.3376, 0.1671, 0.9658], ["O", 0.2635, 0.8918, 0.8681], ["Hf", 0.4917, 0.1642, 0.9443], ["O", 0.0299, 0.8014, 0.6639], ["O", 0.9812, 0.7642, 0.9235], ["O", 0.3372, 0.6451, 0.613], ["B", 0.1779, 0.5415, 0.8181], ["O", 0.5799, 0.8774, 0.9196], ["O", 0.4461, 0.2337, 0.7512], ["O", 0.1098, 0.654, 0.8876], ["B", 0.6764, 0.8885, 0.9389], ["O", 0.0208, 0.5149, 0.6133], ["B", 0.5958, 0.9284, 0.6264], ["O", 0.3604, 0.3901, 0.9248], ["O", 0.9951, 0.7988, 0.7459], ["O", 0.2221, 0.3006, 0.7528], ["O", 0.0887, 0.1868, 0.7932], ["O", 0.2499, 0.6537, 0.7425], ["O", 0.7074, 0.9489, 0.6992], ["O", 0.7264, 0.2021, 0.7797], ["O", 0.9151, 0.7949, 0.8785], ["O", 0.8504, 0.5443, 0.7411], ["O", 0.3008, 0.1513, 0.6127], ["B", 0.8012, 0.0701, 0.7127], ["B", 0.3048, 0.0524, 0.8188], ["B", 0.7191, 0.1692, 0.7511], ["O", 0.5216, 0.9879, 0.6132], ["Hf", 0.5793, 0.2785, 0.6524], ["O", 0.6493, 0.3192, 0.9653], ["B", 0.1836, 0.6363, 0.7684], ["O", 0.7699, 0.0878, 0.7406], ["B", 0.4395, 0.2078, 0.7806], ["O", 0.5104, 0.9582, 0.8675], ["O", 0.4677, 0.5127, 0.6135], ["O", 0.6585, 0.2304, 0.7341], ["O", 0.4085, 0.4905, 0.8808], ["O", 0.4399, 0.5914, 0.7448], ["B", 0.9715, 0.6638, 0.7515], ["O", 0.9056, 0.5374, 0.6629], ["O", 0.6325, 0.4206, 0.8553], ["B", 0.0805, 0.5586, 0.8652], ["O", 0.0828, 0.0451, 0.7533], ["O", 0.3694, 0.5442, 0.6557], ["O", 0.9654, 0.4241, 0.8678], ["O", 0.8575, 0.1471, 0.9658], ["B", 0.0337, 0.9101, 0.7642], ["O", 0.5012, 0.0083, 0.9652], ["B", 0.7566, 0.5501, 0.7218], ["O", 0.318, 0.5487, 0.7035], ["B", 0.3401, 0.6107, 0.7315], ["O", 0.6459, 0.309, 0.6129], ["O", 0.8429, 0.3954, 0.8113], ["O", 0.6095, 0.4253, 0.7255], ["Hf", 0.1015, 0.6704, 0.6425], ["O", 0.3258, 0.0818, 0.7904], ["O", 0.0159, 0.8792, 0.7922], ["B", 0.2223, 0.7995, 0.8907], ["O", 0.7693, 0.9019, 0.8693], ["O", 0.7436, 0.2059, 0.8569], ["O", 0.654, 0.8296, 0.9654], ["O", 0.9903, 0.0169, 0.9667], ["O", 0.7807, 0.6458, 0.7027], ["O", 0.6111, 0.9438, 0.6549], ["B", 0.8697, 0.8667, 0.8612], ["O", 0.21, 0.3497, 0.9656], ["B", 0.855, 0.3146, 0.7908], ["B", 0.3062, 0.5902, 0.6753], ["O", 0.1186, 0.8052, 0.9652], ["O", 0.0335, 0.012, 0.6113], ["O", 0.1767, 0.8259, 0.6134], ["O", 0.7358, 0.6054, 0.9072], ["Hf", 0.6943, 0.011, 0.8872], ["O", 0.0593, 0.6415, 0.7691], ["O", 0.9987, 0.3871, 0.6747], ["O", 0.2782, 0.8335, 0.9167], ["O", 0.5231, 0.2491, 0.9064], ["B", 0.862, 0.287, 0.8748], ["O", 0.539, 0.3056, 0.7976], ["O", 0.3065, 0.2534, 0.698], ["O", 0.7306, 0.8071, 0.6631], ["O", 0.1658, 0.6093, 0.8417], ["O", 0.9226, 0.9052, 0.8346], ["O", 0.745, 0.287, 0.6723], ["B", 0.8981, 0.0545, 0.9541], ["O", 0.8546, 0.6901, 0.9664], ["O", 0.3297, 0.6739, 0.9662], ["O", 0.8321, 0.667, 0.616], ["O", 0.8229, 0.978, 0.9303], ["O", 0.1751, 0.0054, 0.8307], ["O", 0.2448, 0.6701, 0.6692], ["B", 0.871, 0.7196, 0.9035], ["B", 0.1647, 0.0699, 0.6249], ["B", 0.0753, 0.3061, 0.7983], ["O", 0.1294, 0.3069, 0.6122], ["B", 0.58, 0.2945, 0.7374], ["O", 0.1631, 0.0547, 0.653], ["B", 0.9966, 0.2263, 0.6254], ["B", 0.8797, 0.4028, 0.6702]]}, "definitions": "The barrier for holes is the channel's valence edge less the insulator's, and that for electrons is the insulator's conduction edge less the channel's. By our own rule, the glass's valence edge passes over one filled level for every 20 anions, which in oxides usually puts it 0.2 to 0.7 eV under the highest, and with nitrogen can put it further. Its conduction edge passes over up to as many empty levels that are spread over fewer than ten atoms.", "run_times": ["r²SCAN and HSE06 on the channel's crystal (8 atoms): 8 s on 16 vCPUs (Intel Xeon).", "melt, quench and vibrations of the glass with PET-MAD, 6 runs (117 atoms): 2,475 to 3,810 s each on 4 vCPUs (AMD EPYC).", "r²SCAN relaxation of the glass in the DFT code, 6 runs (117 atoms): 193 to 796 s each on 16 vCPUs (AMD EPYC).", "levels of the glass in the DFT code, once with HSE06 and twice with dielectric-dependent PBE0, 6 runs (117 atoms): 282 to 565 s each on 16 vCPUs (AMD EPYC, Intel Xeon).", "melt and quench of the insulator on the channel with PET-MAD, 10 runs (297 atoms): 1,082 to 5,995 s each on 16 vCPUs (AMD EPYC).", "r²SCAN relaxation of the stack in the DFT code, 10 runs (393 atoms): 210 to 457 s each on 16 vCPUs (AMD EPYC, Intel Xeon)."]}